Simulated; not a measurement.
{"formula": "RbIn2PuBr6", "space_group": "R3", "property": "magnetic ground state among collinear orders", "method": {"name": "r²SCAN+U (U = 1 eV on Pu)", "program": "dft", "known_error": "Our tests don't give its error for the magnetic order of a compound of Np or Pu, and it can choose the wrong order, or give one to a crystal that really has none."}, "notes": ["The moments are spins alone, and a site's is that within a sphere whose radius is about 0.4 of its atom's shortest bond.", "The values with spin–orbit coupling rest on a further run, with no atom moved and the spins started along c. All the others leave it out. A small change in an actinide's spin doesn't show that the coupling matters little.", "The moments on plutonium are the spins alone, without the orbital moment, which opposes the spin and is usually as large or larger. The real moments on plutonium, and their order, may be quite different, or they may vanish. With five 5f electrons plutonium's real moment is about 1 μB at most, and with six it is zero, so a larger spin here doesn't mean a larger real moment."], "caution": "Some of these results are doubtful; see the notes after them.", "structure": {"cell": {"a": 8.281, "c": 20.549}, "sites": [["Rb", "3a", 0, 0, 0], ["In", "3a", 0, 0, 0.2085], ["In", "3a", 0, 0, 0.7207], ["Pu", "3a", 0, 0, 0.515], ["Br", "9b", 0.0653, 0.348, 0.1089], ["Br", "9b", 0.0706, 0.6778, 0.2736]], "relaxed_in": "r²SCAN+U (U = 1 eV on Pu)", "starting_structure": "a calculated one from the Alexandria database"}, "values": {"magnetic_order": "ferromagnetic", "kind_of_order_is_decided_in_this_method": false, "net_moment_μB_per_formula_unit": 5.0, "magnetisation_T": 0.14, "site_moments_μB": {"Pu": 4.81}, "with_spin_orbit": {"sizes_of_spin_moments_μB": {"Pu": 4.64}, "net_spin_moment_μB_per_formula_unit": 4.86}, "without_it_on_the_same_k_points": {"sizes_of_spin_moments_μB": {"Pu": 4.81}, "net_spin_moment_μB_per_formula_unit": 5.0}}, "ground_state": {"method": "r²SCAN+U", "program": "dft", "energy_above_hull_meV_per_atom": 37}, "notes_on_the_results": {"notes": ["The magnetic order is undecided, since the lowest states are too close to rank with confidence. One of them has opposed spins and no net moment, and the values are for another. The spins lie 8.2 Å or more apart and hardly couple, so they would be paramagnetic at all but the lowest temperatures.", "This is the lowest state found from eight collinear starts. With the full k-points, and relaxed only where that promised a gain, the best other state, in which the share of Pu–Pu pairs that are opposed is all at 8.23 Å, all at 8.28 Å and all at 8.31 Å, lies within 0.1 meV per Pu of it. The gap depends on the order: in r²SCAN+U and on the same k-points, another state, with opposed spins and no net moment, has a gap that is 0.06 eV wider.", "An order of the f orbitals strains the crystal by up to 0.9% and shifts atoms by up to 0.05 Å, which is averaged out in the structure that is given. Before that averaging, Pu has 6 Br at 2.87 to 2.93 Å.", "The electrons with a U may settle in several states, and this is the lowest that a search found in this cell. The orbitals with a U have less symmetry than the starting structure, and the atoms were free to follow. A run that starts from free atoms' orbitals, with high parallel spins, ends instead in another insulating state. That lies 4 meV per atom above the lowest state that a search of the orbitals finds, with both on a starting guess that a learned potential had relaxed and DFT hadn't."]}}